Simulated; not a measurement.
{"formula": "Ba2Mn5Ge4", "space_group": "C2/m", "property": "electric field gradients and quadrupole couplings", "method": {"name": "r²SCAN", "program": "dft", "known_error": "In our tests on 74 crystals, none a known magnet or with a U, 83 quadrupole couplings lay typically 10% from the measured ones, but small ones can be far off, and in four salts with nearly degenerate d orbitals Fe's Mössbauer splittings were mostly 1.6 to 3 times too large."}, "notes": ["The gradients are for atoms at rest. Vzz is the tensor's principal value of largest size. A coupling is the size of eQVzz/h, for the isotope's tabulated quadrupole moment Q (Stone, IAEA, INDC(NDS)-0833, 2021). A site's number counts its element's sites in the structure's order.", "The remaining notes are on the crystal's structure and ground state.", "r²SCAN can give a metal moments that are too large, or that the real one lacks, and can choose the wrong order.", "r²SCAN's large moments on Mn made several metals' volumes over 5% too large in our tests."], "caution": "Some of these results are doubtful; see the notes after them.", "structure": {"cell": {"a": 13.304, "b": 4.242, "c": 10.296, "beta": 121.09}, "sites": [["Ba", "4i", 0.3212, 0, 0.3615], ["Mn", "2a", 0, 0, 0], ["Mn", "4i", 0.1628, 0, 0.9279], ["Mn", "4i", 0.4746, 0, 0.8017], ["Ge", "4i", 0.0311, 0, 0.3288], ["Ge", "4i", 0.3489, 0, 0.9245]], "relaxed_in": "r²SCAN", "starting_structure": "a calculated one from the Open Quantum Materials Database"}, "values": {"sites": {"Ba": {"Vzz_1e21_V_per_m2": -6.6, "asymmetry": 0.5, "isotope": "137Ba", "quadrupole_coupling_size_MHz": 37.7, "highest_NQR_line_MHz": 19.6}, "Mn1": {"Vzz_1e21_V_per_m2": 3.95, "asymmetry": 0.19, "Vzz_axis": "at 89° to its shortest bond (to Mn)", "isotope": "55Mn", "quadrupole_coupling_size_MHz": 31.5, "highest_NQR_line_MHz": 9.4}, "Mn2": {"Vzz_1e21_V_per_m2": -5.06, "asymmetry": 0.2, "Vzz_axis": "towards a neighbouring Ge", "isotope": "55Mn", "quadrupole_coupling_size_MHz": 40.4, "highest_NQR_line_MHz": 12.0}, "Mn3": {"Vzz_1e21_V_per_m2": 3.71, "asymmetry": 0.54, "isotope": "55Mn", "quadrupole_coupling_size_MHz": 29.6, "highest_NQR_line_MHz": 8.46}, "Ge1": {"Vzz_1e21_V_per_m2": 11.7, "asymmetry": 0.4, "isotope": "73Ge", "quadrupole_coupling_size_MHz": 55.6, "highest_NQR_line_MHz": 9.14}, "Ge2": {"Vzz_1e21_V_per_m2": -4.32, "asymmetry": 0.59, "isotope": "73Ge", "quadrupole_coupling_size_MHz": 20.5, "highest_NQR_line_MHz": 3.31}}}, "ground_state": {"method": "r²SCAN", "program": "dft", "energy_above_hull_meV_per_atom": 42, "magnetic_order": "ferrimagnetic", "kind_of_order_is_decided_in_this_method": false}, "notes_on_the_results": {"notes": ["By Löwdin's projections, Mn1's d orbitals hold 5.55 electrons, and dxy + dx²−y² − (dxz + dyz)/2 − dz² is +0.07, with z along the axis of Vzz; Mn2's d orbitals hold 5.54 electrons, and dxy + dx²−y² − (dxz + dyz)/2 − dz² is −0.19, with z along the axis of Vzz; Mn3's d orbitals hold 5.52 electrons, and dxy + dx²−y² − (dxz + dyz)/2 − dz² is +0.10, with z along the axis of Vzz. These counts move charge from anions to cations, so they compare only between sites with like neighbours, and to about 0.03 electron. A positive imbalance makes Vzz more positive, but uneven p orbitals, which aren't counted, often outweigh it.", "At Ba, Ge1 and Ge2, a coarser mesh of k-points may change the gradient by up to a quarter, or by 0.04 × 10²¹ V/m² where it is small.", "The gradients are those of the magnetic state, whose order, uneven filling of the orbitals or slight distortion can give a site a gradient or an asymmetry that the structure's symmetry forbids. Where it makes a site's atoms differ, the largest is given. Vzz runs from −5.06 to −3.80 at Mn2, from ±3.51 to 3.71 at Mn3, from −6.60 to −3.27 at Ba, from +9.7 to +11.7 at Ge1 and from −4.32 to −3.93 at Ge2. An NQR line leaves out the hyperfine field of that order, which would split it.", "The remaining notes are on the crystal's structure and ground state.", "The magnetic order is undecided, since the lowest states are too close to rank with confidence.", "In its magnetic order, a distortion shifts atoms by up to 0.05 Å, which is averaged out in the structure that is given."]}, "run_times": {"this_property": ["r²SCAN single point with electric field gradients, 2 runs (11 atoms, spin-polarised): 60 s (400 k-points) and 3.0 min (800 k-points) on 16 vCPUs (AMD EPYC).", "r²SCAN single point (11 atoms, 400 k-points, spin-polarised): 1.9 min on 16 vCPUs (AMD EPYC).", "Together these used 93 vCPU-minutes."]}}